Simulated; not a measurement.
{"formula": "Sr2Mg12In7", "space_group": "P-3", "property": "electric field gradients and quadrupole couplings", "method": {"name": "r²SCAN", "program": "dft", "known_error": "In our tests on 74 crystals, 83 quadrupole couplings of various elements lay typically 10% from the measured ones, and within 25% four times in five, though small ones can be far off."}, "notes": ["The gradients are for atoms at rest. Vzz is the tensor's principal value of largest size. A coupling is the size of eQVzz/h, for the isotope's tabulated quadrupole moment Q (Stone, IAEA, INDC(NDS)-0833, 2021). A site's number counts its element's sites in the structure's order.", "Spin–orbit coupling is left out, which can move the gradients at and beside In. In our tests it moved some heavy elements' by next to nothing, and Bi's in Bi₂Se₃ by over half."], "caution": "Some of these results are doubtful; see the notes after them.", "values": {"sites": {"Sr": {"Vzz_1e21_V_per_m2": -2.37, "asymmetry": 0.0, "isotope": "87Sr", "quadrupole_coupling_size_MHz": 17.5, "highest_NQR_line_MHz": 2.91}, "Mg1": {"Vzz_1e21_V_per_m2": 0.38, "asymmetry": 0.86, "isotope": "25Mg", "quadrupole_coupling_size_MHz": 1.84, "highest_NQR_line_MHz": 0.498}, "Mg2": {"Vzz_1e21_V_per_m2": 0.84, "asymmetry": 0.52, "isotope": "25Mg", "quadrupole_coupling_size_MHz": 4.04, "highest_NQR_line_MHz": 1.16}, "In1": {"Vzz_1e21_V_per_m2": 14.2, "asymmetry": 0.0, "Vzz_axis": "along c", "isotope": "115In", "quadrupole_coupling_size_MHz": 266, "highest_NQR_line_MHz": 44.3}, "In2": {"Vzz_1e21_V_per_m2": 3.44, "asymmetry": 0.57, "Vzz_axis": "at 87° to its shortest bond (to Mg)", "isotope": "115In", "quadrupole_coupling_size_MHz": 64.2, "highest_NQR_line_MHz": 10.4}}}, "structure": {"cell": {"a": 11.754, "c": 4.545}, "sites": [["Sr", "2d", "1/3", "2/3", 0.2441], ["Mg", "6g", 0.0457, 0.4297, 0.7488], ["Mg", "6g", 0.113, 0.2656, 0.2517], ["In", "1a", 0, 0, 0], ["In", "6g", 0.1288, 0.7113, 0.7476]], "relaxed_in": "r²SCAN", "starting_structure": "a calculated one from the Alexandria database"}, "ground_state": {"method": "r²SCAN", "program": "dft", "energy_above_hull_meV_per_atom": 29, "magnetic_order": "none"}, "notes_on_the_results": {"notes": ["At In2, a coarser mesh of k-points changes the gradient by 12%.", "By Löwdin's projections, In1's p orbital along the axis of Vzz holds 0.92 electrons, and the two across it 1.14 each on average; In2's p orbital along the axis of Vzz holds 1.13 electrons, and the two across it 1.21 each on average. These counts move charge from anions to cations, so they compare only between sites with like neighbours, and to about 0.03 electron. In our tests such counts followed large changes of a gradient, but not always those of about 10%.", "At Sr, Mg1 and Mg2, a coarser mesh of k-points may change the gradient by up to a quarter, or by 0.04 × 10²¹ V/m² where it is small.", "Where the asymmetry is near 1, Vzz's sign and axis say little."]}, "run_times": {"this_property": ["r²SCAN single point with electric field gradients, 2 runs (21 atoms): 17 s (192 k-points) and 26 s (375 k-points) on 16 vCPUs (AMD EPYC).", "r²SCAN single point (21 atoms, 192 k-points): 21 s on 16 vCPUs (AMD EPYC).", "Together these used 17 vCPU-minutes."]}}